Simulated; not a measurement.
{"formula": "SrPdO(AsO4)", "space_group": "C2/c", "property": "dielectric response", "method": {"name": "PBEsol+U (U = 3.5 eV on Pd) perturbation theory, at 0 K", "program": "dft", "known_error": "In our tests of PBEsol on magnetic insulators, nearly all with a U, the electronic permittivity was typically 17% above the measured one (17 crystals, whose mean errors ran from 5 to 40%), and the static one typically 15% off, mostly too high, and at worst by about 43% (19, many measured at room temperature), but no tested crystal had a moment on a 4d or 5d metal."}, "notes": ["The remaining notes are on the crystal's structure and ground state.", "r²SCAN can choose the wrong magnetic order, or give one to a crystal that really has none."], "caution": "The crystal's structure or ground state is in some doubt; see the notes after the results.", "structure": {"cell": {"a": 7.273, "b": 9.362, "c": 6.825, "beta": 103.35}, "sites": [["Sr", "4e", 0, 0.3621, 0.25], ["Pd", "4a", 0, 0, 0], ["As", "4e", 0, 0.7132, 0.25], ["O", "4e", 0, 0.0867, 0.25], ["O", "8f", 0.1273, 0.3931, 0.9282], ["O", "8f", 0.1362, 0.1792, 0.636]], "relaxed_in": "r²SCAN", "starting_structure": "a calculated one from the Alexandria database"}, "values": {"static_permittivity": null, "electronic_permittivity": null, "ionic_permittivity": null, "refractive_index": null, "principal_refractive_indices": null, "birefringence": null, "reflectance_below_the_gap": null, "electronic_polarisability_Å3_per_formula_unit": null, "static_permittivity_tensor": null, "electronic_permittivity_tensor": null, "born_charges_e": null, "infrared_active_frequencies_cm-1": null, "permittivity_that_each_adds": null, "other_optical_frequencies_cm-1": null, "highest_polar_longitudinal_frequency_cm-1": null}, "ground_state": {"method": "r²SCAN", "program": "dft", "energy_above_hull_meV_per_atom": 71, "magnetic_order": "antiferromagnetic"}, "notes_on_the_results": {"notes": ["No permittivity is given. In r²SCAN the gap is under 0.3 eV, so the crystal was relaxed again in PBEsol+U, with a U of 3.5 eV on Pd. These results are for that crystal, and the structure that is given is the one from which it began. The new cell is 0.6% smaller, and its gap on the k-mesh is 0.04 eV. In PBEsol+U the crystal has no gap, so it screens a steady field completely.", "The remaining notes are on the crystal's structure and ground state.", "In r²SCAN, a gap as narrow as this crystal's is often half the real one, or less."]}, "run_times": {"this_property": ["PBEsol+U single point, 4 runs (16 atoms, spin-polarised): from 15 s (24 k-points, light settings) to 30 s (45 k-points) on 4 vCPUs (Intel Xeon), summing to 87 s.", "PBEsol+U single point (16 atoms, 432 k-points, spin-polarised): 46 s on 16 vCPUs (Intel Xeon).", "PBEsol+U search for the lowest filling of the orbitals, 2 runs (16 atoms, 12 k-points, spin-polarised, light settings): 15 to 45 s each on 4 vCPUs (Intel Xeon).", "PBEsol+U relaxation, 2 runs (16 atoms, spin-polarised): 21 s (84 k-points, 7 steps) and 26 s (180 k-points, 2 steps) on 16 vCPUs.", "PBEsol+U single point with band energies, 2 runs (16 atoms, 432 k-points, spin-polarised): 36 s (bands at 74 k-points) and 85 s (bands at 538 k-points) on 16 vCPUs.", "Together these used 67 vCPU-minutes."]}}